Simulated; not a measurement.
{"formula": "CaTi3(BO3)4", "space_group": "C2", "property": "magnetic ground state among collinear orders", "method": {"name": "r²SCAN+U (U = 1.4 eV on Ti)", "program": "dft", "known_error": "On oxides and halides with a U in our tests, it told rightly whether a magnet has a net moment or is an antiferromagnet in 158 of 184, missed measured ordered moments by 0.3 μB on average, and gave an order to 10 of 11 that really have none. Its competing phases and elements may have used one too. Put on one zero, their energies agreed within 0.13 meV per atom in nine of ten, but about one magnetic run in fifty ended in another state."}, "notes": ["The moments are spins alone, and a site's is that within a sphere whose radius is about 0.4 of its atom's shortest bond.", "A label such as Ti2 counts that element's sites, in the structure's order.", "A U can give moments to a compound with one d electron that really has none, as it does the metal SrVO₃, and VO₂, whose ions really pair.", "With a U, an order of the d orbitals can distort a crystal far more than it really does."], "caution": "Some of these results are doubtful; see the notes after them.", "values": {"magnetic_order": "antiferromagnetic", "kind_of_order_is_decided_in_this_method": false, "net_moment_μB_per_formula_unit": 0.0, "site_moments_μB": {"Ti2": [0.7, -0.7]}, "list_of_orders_from_another_structure_or_filling": [{"order": "parallel spins", "energy_meV_per_magnetic_atom": 0}, {"order": "spins opposed in none of the Ti–Ti pairs at 3.19 Å, 2/3 at 4.44 Å and 2/3 at 4.88 Å", "energy_meV_per_magnetic_atom": 1.1}, {"order": "spins opposed in 1/3 of the Ti–Ti pairs at 3.19 Å, all at 4.44 Å and 2/3 at 4.88 Å", "energy_meV_per_magnetic_atom": 14.4}, {"order": "spins opposed in 1/3 of the Ti–Ti pairs at 3.19 Å, 1/3 at 4.44 Å and 2/3 at 4.88 Å", "energy_meV_per_magnetic_atom": 15.2}, {"order": "spins opposed in all of the Ti–Ti pairs at 3.19 Å, all at 4.44 Å and none at 4.88 Å", "energy_meV_per_magnetic_atom": 71}]}, "structure": {"cell": {"a": 7.598, "b": 9.569, "c": 6.117, "beta": 112.7}, "sites": [["Ca", "2a", 0, 0, 0], ["Ti", "2a", 0, 0.4435, 0], ["Ti", "4c", 0.2248, 0.7671, 0.5489], ["B", "2b", 0, 0.0457, 0.5], ["B", "2b", 0, 0.4917, 0.5], ["B", "4c", 0.2197, 0.72, 0.0553], ["O", "2b", 0, 0.6331, 0.5], ["O", "2b", 0, 0.9013, 0.5], ["O", "4c", 0.0592, 0.4198, 0.3442], ["O", "4c", 0.0865, 0.1126, 0.3708], ["O", "4c", 0.1702, 0.7973, 0.2076], ["O", "4c", 0.193, 0.5763, 0.0296], ["O", "4c", 0.1973, 0.2854, 0.0829]], "relaxed_in": "r²SCAN+U (U = 1.4 eV on Ti)", "starting_structure": "a calculated one from the Alexandria database"}, "ground_state": {"method": "r²SCAN+U", "program": "dft", "energy_above_hull_meV_per_atom": 13}, "notes_on_the_results": {"notes": ["By their coarse meshes of k-points, the list's energies can be several meV off.", "The runs in the list of orders had another structure, spin state or filling of the orbitals than the ground state, so their energies don't measure the coupling of its spins.", "The crystal's relaxation began in space group R32 with 20 atoms in the primitive cell, and didn't keep that symmetry.", "The magnetic order is undecided, since the orders that were compared may have ended in different structures or states. The values are for the one that ends lowest. Spins are opposed in all of the Ti2–Ti2 pairs at 3.23 Å and in all at 4.45 Å.", "This is the lowest state found from 12 collinear starts. The list's distances and energies, per magnetic atom, are from rougher runs with fewer k-points, on the structure to which parallel spins first relaxed. The order that ends lowest has all at 3.19 Å, all at 4.44 Å and all at 4.88 Å opposed. With the two compared states relaxed and with the full k-points, this state lies 1.1 meV per magnetic atom below parallel spins. The list leaves out further states, from +26 up. In the list, the states at 0, +1.1 and +71 are metals. The atoms that count as magnetic here are 2/3 of the Ti.", "This order ends lower than any in the list, after a relaxation that shifts atoms by up to 0.10 Å.", "Parallel spins gain 46 meV per magnetic atom when they are relaxed from this order's own structure. The comparison of the orders is with that state.", "The electrons with a U may settle in several states, and this is the lowest that a search found in this cell. The orbitals with a U have less symmetry than the starting structure, and the atoms were free to follow."]}}